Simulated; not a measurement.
{"formula": "Mg5AuGa4", "space_group": "P4/mmm", "property": "electric field gradients and quadrupole couplings", "method": {"name": "r²SCAN", "program": "dft", "known_error": "In our tests on 74 crystals, 83 quadrupole couplings of various elements lay typically 10% from the measured ones, and within 25% four times in five, though small ones can be far off."}, "notes": ["Spin–orbit coupling is left out, which can move the gradients at and beside Au. In our tests it moved some heavy elements' by next to nothing, and Bi's in Bi₂Se₃ by over half."], "caution": "Some of these results are doubtful; see the notes after them.", "structure": {"cell": {"a": 3.365, "c": 16.232}, "sites": [["Mg", "1a", 0, 0, 0], ["Mg", "2g", 0, 0, 0.2023], ["Mg", "2g", 0, 0, 0.4054], ["Au", "1d", 0.5, 0.5, 0.5], ["Ga", "2h", 0.5, 0.5, 0.1015], ["Ga", "2h", 0.5, 0.5, 0.3024]], "relaxed_in": "r²SCAN", "starting_structure": "a calculated one from the Alexandria database"}, "values": {"sites": null}, "ground_state": {"method": "r²SCAN", "program": "dft", "energy_above_hull_meV_per_atom": 50, "magnetic_order": "none"}, "notes_on_the_results": {"notes": ["The gradients are for atoms at rest. Vzz is the tensor's principal value of largest size, in 10²¹ V/m², and η its asymmetry. C_Q is the size of eQVzz/h, for ¹⁹⁷Au, which has spin 3/2 and Q = +547 mb (Stone, IAEA, INDC(NDS)-0833, 2021). A site's number counts its element's sites in the structure's order. None is given as a value, since a gradient at Au didn't settle.", "The gradient at Au didn't settle, since its Vzz of about −0.89 changes by 0.52 on a coarser mesh of k-points.", "Vzz at other sites: Mg1 −0.09, Mg2 −0.13, Mg3 −0.03, Ga1 −0.15, Ga2 +0.05. Vzz at Ga is unsure, since it changes much with the k-points.", "At another element's site that isn't called unsure, a coarser mesh of k-points may change the gradient by up to a quarter, or by 0.04 × 10²¹ V/m² where it is small."]}, "run_times": {"this_property": ["r²SCAN single point with electric field gradients (10 atoms, 2,166 k-points, 800 eV cutoff): 42 s on 16 vCPUs (AMD EPYC).", "r²SCAN single point with electric field gradients (10 atoms, 1,024 k-points, 800 eV cutoff): 1.9 min on 4 vCPUs (AMD EPYC).", "Together these used 19 vCPU-minutes."]}}